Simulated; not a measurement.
{"material": "I-4 Ni₃P(101) on P6₃/mmc Hf(0001)", "family": "joints between two conductors", "design": {"substrate": "Hf", "film": "Ni3P", "fit": 1}, "method": "One abrupt interface between two stoichiometric slabs in vacuum, at 0 K, with the film strained to the substrate. Indices are on the axes of each space group's standard setting. Each crystal was relaxed beforehand in r²SCAN+rVV10 in VASP. The learned potential PET-MAD ranked its faces and endings, and with D3 chose the arrangement, and but for magnetic metals and some other magnets set the film's thinning and inner displacements and each slab's far face, which DFT holds as they are. r²SCAN+rVV10 in our DFT code (PAW, 480 eV, dipole correction) relaxed up to 6 Å on each side of the interface, and the same atoms of each slab alone, for up to three pairs of endings. The values are those of the pair with the highest work of separation less the cost of its two cuts, which is the potential's less what the bare slabs gain in DFT.", "check_against_measurements": {"summary": "The works were compared with published values for 30 pairs. The 6 pairs of solid elements, whose values rest on estimated surface energies, were 0.27 J/m² off (root mean square), but the 24 of a metal on a carbide, nitride or boride, mostly measured as liquid drops and then raised by 28% (the median by which the solid metals' calculated surface energies exceed their liquids' measured surface tensions), were 1.3 J/m² too high on average, and their differences hardly beat predicting none (1.15 against 1.26 J/m²). The work functions of 41 faces, nearly all of elements, were 0.31 eV off, and 0.11 eV too low on average. Works between other compounds, and the distance, are unchecked. About a fifth of the library was added after this comparison: most of its magnets, ordered alloys and semimetals, every crystal of over 24 atoms, and those with Pr, Nd or a noble gas.", "properties": {"work of separation": {"bar": "missed, with an error in a change of 1.18 J/m², against a bar of 0.45 and 1.44 for predicting no change", "least_change_taken_as_resolved": "1.45 J/m²"}, "contact potential": {"bar": "missed, with an error in a change of 0.41 eV, against a bar of 0.30 and 0.82 for predicting no change", "least_change_taken_as_resolved": "0.45 eV"}}}, "warnings": ["Nothing tests how far the two crystals would react in time, or whether this interface could be grown. Other faces, endings or oxygen contents can give very different values."], "substrate": {"formula": "Hf", "space_group": "P6_3/mmc", "lattice_lengths_A": [3.183, 3.183, 5.022], "face": "(0001)", "cells_in_the_ending": 1, "outer_planes_before_relaxing": "Hf, Hf at 2.5 Å", "bare_work_function_eV": 4.62}, "film": {"formula": "Ni3P", "space_group": "I-4", "lattice_lengths_A": [8.844, 8.844, 4.317], "face": "(101)", "cells_in_the_ending": 1, "outer_planes_before_relaxing": "NiP, Ni₃ at 0.7 Å, Ni₂ at 1.2 Å, P at 1.7 Å", "on_the_relaxed_bare_face": "each element's outermost atom lies at a depth of 0.0 Å for P and 0.3 Å for Ni", "note": "The lattice lengths are the unstrained crystal's, and the bare levels the strained film's.", "bare_work_function_eV": 5.0}, "fit": "2 cells of Ni₃P(101) on 10 of Hf(0001), with [11-1] along [11-20], in 87.7 Å² and 146 atoms; the film is strained by +4.9% and −3.9% in the plane and −0.2% along its normal", "values": {"work_of_separation_J_per_m2": 4.49, "shortest_distance_across_A": 2.47, "contact_potential_eV": 0.37}, "standard_errors": {"work_of_separation_J_per_m2": 0.05, "contact_potential_eV": 0.06, "shortest_distance_across_A": 0.01}, "definitions": {"work_of_separation_J_per_m2": "The energy to part the interface into two relaxed slabs, with the film still strained.", "shortest_distance_across_A": "The shortest distance between an atom of the substrate and one of the film.", "contact_potential_eV": "The film's work function less the substrate's, on the bare faces that join.", "standard_errors": "Rough allowances for tied endings, a field in a slab, charge in r²SCAN's bands or a semimetal's gap on the k-mesh. They aren't statistical, and leave out the method's own error."}, "search": ["the learned potential PET-MAD, with D3's dispersion, relaxed 48 placings of 3 pairs of endings, and has a work of separation of 4.66 J/m² for this one", "Hf ends, before relaxing and in one cell of its face, in Hf, Hf at 2.5 Å", "Ni₃P ends, before relaxing and in one cell of its face, in NiP, Ni₃ at 0.7 Å, Ni₂ at 1.2 Å, P at 1.7 Å"], "other_endings": ["in the same DFT with Ni₃P ending in Ni₃, P at 0.3 Å, NiP at 0.7 Å, Ni₂ at 1.2 Å, which ranks 0.06 J/m² behind: contact potential +0.25 eV and work of separation 4.60 J/m², with a bare work function of 4.88 eV for Ni₃P and Ni–Hf nearest across (its joined cell's furthest atom, of Ni, moved 1.17 Å)", "in the same DFT with Ni₃P ending in Ni₂, P at 0.6 Å, Ni₃ at 1.2 Å, P at 1.4 Å (the cut goes through a plane of Ni₃, and leaves it partly filled, with Ni₂), which ranks 0.28 J/m² behind: contact potential +0.20 eV and work of separation 4.37 J/m², with a bare work function of 4.82 eV for Ni₃P and Ni–Hf nearest across (its joined cell's furthest atom, of P, moved 0.99 Å)", "another pair of endings ties with the first, in this ranking or in the potential's alone, so its values could have come first"], "bonding": "shortest distance across 2.47 Å (P–Hf, the film's atom first); contacts within 1.17 times their covalent radii and 0.7 Å of both atoms' shortest: P–Hf 11.4 per nm² at 2.47–2.92 Å, Ni–Hf 38.8 per nm² at 2.52–3.18 Å", "structure": {"cell_A": [[-6.365, 0.0, 0.0], [-1.591, -13.782, 0.0], [0.0, 0.0, 35.84]], "symbols": "Hf Hf Hf Hf Hf Hf Hf Hf Hf Hf Hf Hf Hf Hf Hf Hf Hf Hf Hf Hf Hf Hf Hf Hf Hf Hf Hf Hf Hf Hf Hf Hf Hf Hf Hf Hf Hf Hf Hf Hf Hf Hf Hf Hf Hf Hf Hf Hf Hf Hf Ni Ni Ni P P Ni Ni Ni P Ni Ni Ni Ni Ni Ni P Ni Ni Ni P P Ni Ni Ni P Ni Ni Ni Ni Ni Ni P Ni Ni Ni P P Ni Ni Ni P Ni Ni Ni Ni Ni Ni P Ni Ni Ni P P Ni Ni Ni P Ni Ni Ni Ni Ni Ni P Ni Ni Ni P P Ni Ni Ni P Ni Ni Ni Ni Ni Ni P Ni Ni Ni P P Ni Ni Ni P Ni Ni Ni Ni Ni Ni P", "substrate_atoms": 50, "positions_from_the_learned_potential_A": [[-4.78, -10.11, 6.69], [-6.37, -9.19, 9.11], [-4.77, -10.11, 11.67], [-6.37, -9.21, 14.18], [-4.68, -10.03, 16.72], [-1.59, -10.11, 6.69], [-3.18, -9.19, 9.11], [-1.59, -10.11, 11.67], [-3.12, -9.21, 14.22], [-1.54, -10.15, 17.09], [-3.19, -7.35, 6.69], [-4.77, -6.43, 9.11], [-3.18, -7.35, 11.67], [-4.8, -6.43, 14.13], [-3.09, -7.26, 16.47], [-4.78, -4.59, 6.69], [-6.37, -3.68, 9.11], [-4.77, -4.59, 11.67], [-6.46, -3.64, 14.41], [-4.91, -4.65, 16.82], [-6.37, -7.35, 6.69], [-1.59, -6.43, 9.11], [-6.37, -7.35, 11.67], [-1.56, -6.35, 14.1], [-6.46, -7.37, 16.51], [-1.59, -4.59, 6.69], [-3.18, -3.68, 9.11], [-1.59, -4.59, 11.67], [-3.22, -3.74, 14.28], [-1.7, -4.62, 17.32], [-3.19, -1.84, 6.69], [-4.77, -0.92, 9.11], [-3.18, -1.84, 11.67], [-4.83, -0.97, 14.21], [-3.14, -1.79, 16.62], [-6.37, -1.84, 6.69], [-1.59, -0.92, 9.11], [-6.37, -1.84, 11.67], [-1.57, -0.92, 14.19], [-6.39, -1.84, 17.18], [-3.19, -12.86, 6.69], [-4.77, -11.95, 9.11], [-3.18, -12.86, 11.67], [-4.76, -11.94, 14.13], [-3.13, -12.78, 16.56], [-6.37, -12.86, 6.69], [-1.59, -11.95, 9.11], [-6.37, -12.86, 11.67], [-1.58, -11.9, 14.15], [-6.31, -12.84, 16.53], [-4.42, -5.63, 29.15], [-5.44, -1.47, 28.98], [-3.1, -1.7, 28.65], [-4.56, -3.49, 28.87], [-1.09, -1.1, 28.47], [-0.74, -6.02, 28.32], [-6.74, -3.38, 28.17], [-2.73, -4.21, 27.92], [-4.39, -0.11, 27.7], [-3.82, -13.44, 27.27], [-5.12, -4.86, 27.0], [-4.43, -2.46, 26.72], [-1.88, -2.32, 26.58], [-6.27, -0.84, 26.5], [-1.15, -5.11, 26.13], [-6.36, -3.23, 25.97], [-3.29, -4.39, 25.46], [-4.12, -0.06, 25.48], [-1.8, -0.28, 24.89], [-3.19, -2.17, 24.89], [-7.71, -13.52, 24.56], [-5.71, -4.69, 24.47], [-5.33, -1.98, 24.38], [-1.31, -2.97, 24.18], [-3.86, -5.71, 23.8], [-1.71, -5.23, 23.33], [-3.7, -3.55, 23.18], [-3.1, -1.06, 22.99], [-0.55, -1.0, 22.71], [-6.53, -13.28, 22.65], [-6.23, -3.8, 22.23], [-5.03, -1.95, 22.14], [-1.92, -2.79, 21.55], [-3.51, -5.76, 21.63], [-1.25, -5.88, 20.8], [-1.68, -0.67, 20.84], [-5.49, -5.31, 20.72], [-4.24, -3.53, 20.8], [-3.78, -1.02, 20.64], [-6.14, -1.47, 20.15], [-2.31, -4.16, 19.91], [-6.52, -3.81, 19.42], [-1.94, -2.15, 19.01], [-4.09, -13.53, 18.87], [-1.52, -13.02, 18.65], [-3.7, -5.58, 19.01], [-4.29, -2.93, 18.59], [-4.55, -0.66, 18.65], [-5.22, -12.52, 29.15], [-6.24, -8.37, 28.98], [-3.89, -8.59, 28.65], [-5.36, -10.38, 28.87], [-1.88, -7.99, 28.47], [-1.53, -12.91, 28.32], [-7.54, -10.27, 28.17], [-3.53, -11.1, 27.92], [-5.18, -7.0, 27.7], [-3.02, -6.55, 27.27], [-5.92, -11.75, 27.0], [-5.23, -9.35, 26.72], [-2.68, -9.21, 26.58], [-7.07, -7.73, 26.5], [-1.95, -12.0, 26.13], [-7.16, -10.12, 25.97], [-4.09, -11.28, 25.46], [-4.92, -6.95, 25.48], [-2.6, -7.17, 24.89], [-3.98, -9.06, 24.89], [-6.92, -6.63, 24.56], [-6.51, -11.58, 24.47], [-6.12, -8.87, 24.38], [-2.11, -9.86, 24.18], [-4.65, -12.6, 23.8], [-2.55, -12.12, 23.37], [-4.55, -10.45, 23.15], [-3.92, -7.98, 22.95], [-1.41, -7.84, 22.82], [-5.76, -6.39, 22.66], [-7.01, -10.65, 22.27], [-5.82, -8.8, 22.19], [-2.81, -9.9, 21.6], [-4.41, -12.55, 21.55], [-2.05, -12.67, 21.07], [-2.72, -7.73, 20.98], [-6.37, -12.07, 20.73], [-5.11, -10.2, 20.65], [-4.89, -7.56, 20.55], [-7.21, -8.57, 20.6], [-3.32, -11.35, 18.8], [-1.39, -10.72, 19.7], [-3.29, -9.15, 19.2], [-1.76, -7.32, 18.63], [-6.13, -6.12, 18.78], [-5.62, -11.58, 18.66], [-6.21, -9.1, 18.63], [-4.64, -7.65, 18.36]], "relaxed_positions_A": [[-4.78, -10.11, 6.69], [-6.37, -9.19, 9.11], [-4.77, -10.11, 11.67], [-6.38, -9.22, 14.17], [-4.68, -10.06, 16.69], [-1.59, -10.11, 6.69], [-3.18, -9.19, 9.11], [-1.59, -10.11, 11.67], [-3.12, -9.21, 14.21], [-1.55, -10.16, 17.02], [-3.19, -7.35, 6.69], [-4.77, -6.43, 9.11], [-3.18, -7.35, 11.67], [-4.79, -6.43, 14.12], [-3.07, -7.28, 16.46], [-4.78, -4.59, 6.69], [-6.37, -3.68, 9.11], [-4.77, -4.59, 11.67], [-6.43, -3.64, 14.38], [-4.88, -4.65, 16.78], [-6.37, -7.35, 6.69], [-1.59, -6.43, 9.11], [-6.37, -7.35, 11.67], [-1.54, -6.34, 14.11], [-6.44, -7.36, 16.51], [-1.59, -4.59, 6.69], [-3.18, -3.68, 9.11], [-1.59, -4.59, 11.67], [-3.19, -3.75, 14.25], [-1.67, -4.6, 17.21], [-3.19, -1.84, 6.69], [-4.77, -0.92, 9.11], [-3.18, -1.84, 11.67], [-4.83, -0.96, 14.19], [-3.15, -1.79, 16.6], [-6.37, -1.84, 6.69], [-1.59, -0.92, 9.11], [-6.37, -1.84, 11.67], [-1.53, -0.93, 14.2], [-6.38, -1.84, 17.03], [-3.19, -12.86, 6.69], [-4.77, -11.95, 9.11], [-3.18, -12.86, 11.67], [-4.76, -11.96, 14.14], [-3.13, -12.83, 16.55], [-6.37, -12.86, 6.69], [-1.59, -11.95, 9.11], [-6.37, -12.86, 11.67], [-1.57, -11.88, 14.19], [-6.31, -12.84, 16.56], [-4.45, -5.63, 29.16], [-5.47, -1.48, 28.99], [-3.12, -1.7, 28.65], [-4.59, -3.49, 28.87], [-1.11, -1.1, 28.48], [-0.77, -6.03, 28.32], [-6.77, -3.38, 28.18], [-2.76, -4.21, 27.93], [-4.42, -0.11, 27.71], [-3.85, -13.44, 27.27], [-5.15, -4.86, 27.01], [-4.46, -2.46, 26.73], [-1.91, -2.32, 26.59], [-6.3, -0.84, 26.5], [-1.18, -5.11, 26.13], [-6.39, -3.23, 25.97], [-3.32, -4.39, 25.46], [-4.15, -0.07, 25.49], [-1.83, -0.28, 24.9], [-3.22, -2.17, 24.89], [-7.74, -13.52, 24.56], [-5.74, -4.69, 24.48], [-5.35, -1.98, 24.38], [-1.34, -2.97, 24.19], [-3.89, -5.71, 23.8], [-1.73, -5.24, 23.33], [-3.69, -3.55, 23.17], [-3.12, -1.06, 23.01], [-0.58, -1.0, 22.68], [-6.56, -13.3, 22.66], [-6.26, -3.76, 22.22], [-5.02, -1.94, 22.15], [-1.97, -2.75, 21.5], [-3.54, -5.75, 21.64], [-1.29, -5.86, 20.75], [-1.64, -0.61, 20.74], [-5.52, -5.28, 20.72], [-4.25, -3.53, 20.81], [-3.76, -1.01, 20.63], [-6.11, -1.56, 20.19], [-2.33, -4.1, 19.82], [-6.53, -3.84, 19.36], [-1.88, -2.1, 18.94], [-4.18, -13.52, 18.8], [-1.59, -13.13, 18.73], [-3.72, -5.56, 18.98], [-4.24, -2.96, 18.59], [-4.6, -0.73, 18.63], [-5.24, -12.52, 29.16], [-6.26, -8.37, 28.99], [-3.92, -8.59, 28.65], [-5.38, -10.38, 28.87], [-1.91, -7.99, 28.48], [-1.56, -12.92, 28.32], [-7.56, -10.27, 28.18], [-3.55, -11.1, 27.93], [-5.21, -7.0, 27.71], [-3.05, -6.55, 27.27], [-5.95, -11.75, 27.01], [-5.26, -9.35, 26.73], [-2.71, -9.21, 26.59], [-7.1, -7.73, 26.5], [-1.97, -12.0, 26.13], [-7.18, -10.12, 25.97], [-4.12, -11.28, 25.46], [-4.95, -6.96, 25.49], [-2.62, -7.17, 24.9], [-4.01, -9.06, 24.89], [-6.94, -6.63, 24.56], [-6.54, -11.58, 24.48], [-6.15, -8.87, 24.38], [-2.13, -9.86, 24.19], [-4.68, -12.6, 23.8], [-2.57, -12.1, 23.4], [-4.56, -10.44, 23.16], [-3.94, -7.95, 22.96], [-1.42, -7.85, 22.81], [-5.8, -6.37, 22.64], [-7.01, -10.64, 22.28], [-5.83, -8.8, 22.17], [-2.81, -9.9, 21.61], [-4.43, -12.58, 21.58], [-2.06, -12.61, 21.13], [-2.74, -7.72, 20.99], [-6.37, -12.08, 20.73], [-5.09, -10.24, 20.65], [-4.9, -7.55, 20.55], [-7.24, -8.61, 20.58], [-3.37, -11.34, 18.76], [-1.43, -10.75, 19.66], [-3.26, -9.14, 19.21], [-1.78, -7.29, 18.62], [-6.13, -6.13, 18.75], [-5.67, -11.53, 18.65], [-6.25, -9.08, 18.6], [-4.61, -7.66, 18.35]], "largest_force_eV_per_A": 0.031}, "run_times": ["structure search with the learned potential PET-MAD and D3 (146 atoms): 406 s on 16 vCPUs (AMD EPYC).", "r²SCAN+rVV10 relaxation of a slab in our DFT code, 7 runs (50 to 146 atoms): 175 to 1,229 s each on 16 vCPUs (AMD EPYC, Intel Xeon).", "r²SCAN+rVV10 single point of a slab in our DFT code, 7 runs (50 to 146 atoms): 93 to 852 s each on 16 vCPUs (AMD EPYC, Intel Xeon)."]}